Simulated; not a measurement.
{"material": "amorphous Mg₀.₇Hf₀.₃O₁.₃ on monolayer WS₂", "family": "amorphous insulators on monolayer channels", "design": {"channel": "WS2", "host": "Mg", "guest": "Hf", "share": 0.3, "nitrogen": 0}, "what": "one cell of amorphous Mg₀.₇Hf₀.₃O₁.₃", "formula": "Hf15Mg35O65", "method": "Quenched from the melt with the learned potential PET-MAD, which also gave the vibrations, and relaxed with its cell in r²SCAN (our DFT code). The gap with vibrations is from one snapshot, so its difference from the gap at rest is noisy. A gap is at Γ. It passes over one filled level for every 20 anions, and up to as many empty ones that are spread over fewer than ten atoms. The optical permittivity is from r²SCAN in VASP.", "check_against_measurements": {"summary": "This method failed its check, against 20 barriers for holes by photoemission on MoS₂ and WS₂ of one or more layers. A change of insulator was 1.31 eV off (root mean square), where 0.5 was allowed and predicting no change gives 1.28. The values were 1.0 eV off, and the worst, one each of TiO₂ and ZnO, 2.5 eV. Three changes of channel on silica were 0.95 eV off, against 0.57. Six conduction edges by internal photoemission were from 0.4 eV too low to 1.4 eV too high. These figures are from before hydrogen was tethered to the anions in the melt. The channel's gap, which the barrier for electrons subtracts, is unchecked, as are the density, the permittivity and the bonds.", "properties": {}}, "caveats": ["By our own rule, a cell is partly crystallised if its cations' strongest Bragg peak is over half a perfect crystal's. Glassy ones have 0.15 to 0.4 of it, and some lie between.", "The hybrid's gaps of these glasses can miss those of real films by about 2 eV either way. Silica's is 9.9 eV against a measured 8.9 (Afanas'ev and Stesmans, 2000)."], "quench_ps": 14.7, "partly_crystallised": false, "density_g_cm3": 5.492, "optical_permittivity_zz": 3.327, "gap_ev": {"r2scan": 4.162, "hse06": 5.146, "dielectric_dependent_pbe0": 6.357, "dielectric_dependent_pbe0_with_vibrations": 5.943}, "cations": {"Hf": {"anions_around": 6.133, "median_bond_angstrom": 2.096}, "Mg": {"anions_around": 4.914, "median_bond_angstrom": 2.045}}, "largest_force_left_ev_angstrom": 0.025, "structure_from_learned_potential": {"lattice_angstrom": [[11.152, 0.0, 0.0], [0.0, 11.152, 0.0], [0.0, 0.0, 11.152]], "sites_fractional": [["O", 0.8971, 0.9449, 0.8317], ["Mg", 0.7449, 0.1526, 0.1225], ["Mg", 0.3793, 0.3589, 0.3983], ["O", 0.6457, 0.6488, 0.4232], ["Mg", 0.28, 0.4312, 0.9082], ["O", 0.3963, 0.8236, 0.7635], ["Mg", 0.9563, 0.0127, 0.1622], ["Mg", 0.3326, 0.0647, 0.5347], ["O", 0.6766, 0.7001, 0.1555], ["O", 0.3567, 0.6332, 0.2449], ["O", 0.2894, 0.6359, 0.6127], ["O", 0.5385, 0.8646, 0.2458], ["O", 0.3331, 0.299, 0.8023], ["O", 0.2831, 0.8979, 0.5568], ["O", 0.3255, 0.457, 0.0723], ["Mg", 0.4263, 0.2149, 0.075], ["Mg", 0.7885, 0.9396, 0.963], ["O", 0.2233, 0.6156, 0.899], ["O", 0.8547, 0.7286, 0.6121], ["Mg", 0.1366, 0.637, 0.7104], ["Mg", 0.5631, 0.8618, 0.7719], ["Hf", 0.0707, 0.4031, 0.4856], ["Mg", 0.0704, 0.1555, 0.6288], ["Mg", 0.2398, 0.9948, 0.0561], ["Mg", 0.6838, 0.7029, 0.5949], ["O", 0.5767, 0.1431, 0.1801], ["Hf", 0.7912, 0.817, 0.2245], ["Hf", 0.3629, 0.407, 0.6538], ["Mg", 0.2413, 0.3763, 0.2006], ["Mg", 0.143, 0.1299, 0.3167], ["O", 0.2315, 0.9723, 0.8837], ["O", 0.0833, 0.2205, 0.4573], ["O", 0.2275, 0.0923, 0.6784], ["O", 0.7354, 0.1184, 0.9245], ["O", 0.924, 0.8487, 0.0949], ["Hf", 0.2773, 0.6499, 0.0824], ["O", 0.6539, 0.5332, 0.9688], ["O", 0.385, 0.0118, 0.1498], ["O", 0.553, 0.3456, 0.6938], ["Mg", 0.0467, 0.5518, 0.9589], ["O", 0.8804, 0.135, 0.2751], ["Hf", 0.7685, 0.3992, 0.0101], ["O", 0.9637, 0.435, 0.3315], ["O", 0.7422, 0.9775, 0.129], ["Hf", 0.5533, 0.9784, 0.0919], ["O", 0.5606, 0.3221, 0.9893], ["O", 0.7161, 0.5136, 0.6292], ["O", 0.0559, 0.9722, 0.2956], ["Mg", 0.7722, 0.3402, 0.6514], ["Mg", 0.8564, 0.1129, 0.7732], ["Hf", 0.9294, 0.294, 0.2268], ["Hf", 0.5411, 0.6637, 0.2815], ["O", 0.3883, 0.2728, 0.2491], ["O", 0.9972, 0.5531, 0.7887], ["O", 0.3857, 0.2531, 0.5403], ["Mg", 0.6033, 0.9096, 0.4316], ["O", 0.7466, 0.363, 0.8318], ["Mg", 0.5953, 0.3144, 0.2629], ["Mg", 0.3822, 0.6734, 0.8386], ["O", 0.0502, 0.581, 0.5376], ["O", 0.6184, 0.6825, 0.7829], ["Mg", 0.4129, 0.79, 0.5887], ["Mg", 0.3514, 0.8648, 0.2656], ["O", 0.1028, 0.6147, 0.1242], ["O", 0.1053, 0.2581, 0.1856], ["Mg", 0.5006, 0.4857, 0.0661], ["Hf", 0.6132, 0.5034, 0.7885], ["O", 0.0635, 0.0415, 0.0329], ["O", 0.2335, 0.8253, 0.1252], ["O", 0.9218, 0.7108, 0.2901], ["O", 0.9238, 0.0526, 0.6123], ["O", 0.1811, 0.3956, 0.6394], ["Mg", 0.0427, 0.3818, 0.7631], ["O", 0.5873, 0.8482, 0.5959], ["Hf", 0.9417, 0.8735, 0.6654], ["O", 0.4842, 0.0961, 0.9486], ["Mg", 0.9595, 0.565, 0.2102], ["O", 0.2813, 0.0338, 0.3632], ["O", 0.7117, 0.1765, 0.679], ["Mg", 0.612, 0.4843, 0.4772], ["O", 0.6213, 0.8779, 0.9458], ["O", 0.4346, 0.4896, 0.498], ["O", 0.5154, 0.0636, 0.4524], ["Mg", 0.9146, 0.009, 0.4232], ["O", 0.9363, 0.3747, 0.612], ["Mg", 0.1664, 0.9055, 0.4305], ["O", 0.4299, 0.5109, 0.7954], ["O", 0.0151, 0.2031, 0.8042], ["Hf", 0.5621, 0.1936, 0.5668], ["O", 0.0141, 0.8765, 0.5046], ["Mg", 0.074, 0.7898, 0.2058], ["O", 0.4878, 0.108, 0.7236], ["O", 0.2238, 0.4482, 0.3733], ["O", 0.5516, 0.4861, 0.2408], ["O", 0.4208, 0.7486, 0.4146], ["O", 0.7484, 0.327, 0.1783], ["Mg", 0.8999, 0.5598, 0.6448], ["Hf", 0.6013, 0.2058, 0.846], ["Mg", 0.4303, 0.1045, 0.298], ["Hf", 0.2834, 0.6248, 0.4295], ["O", 0.6256, 0.3118, 0.4421], ["Hf", 0.3282, 0.1209, 0.8266], ["O", 0.0876, 0.8135, 0.7506], ["O", 0.2609, 0.1838, 0.9968], ["Mg", 0.0589, 0.9157, 0.9065], ["O", 0.1628, 0.74, 0.3641], ["O", 0.1113, 0.3877, 0.9317], ["Mg", 0.6184, 0.7049, 0.9812], ["Mg", 0.2417, 0.899, 0.7232], ["Hf", 0.0772, 0.2172, 0.9791], ["O", 0.9055, 0.2487, 0.0461], ["O", 0.9008, 0.4988, 0.061], ["Mg", 0.9918, 0.7155, 0.4476], ["O", 0.7722, 0.909, 0.3764], ["O", 0.4484, 0.6659, 0.0106]]}, "structure_after_r2scan": {"lattice_angstrom": [[11.049, -0.009, -0.126], [-0.009, 11.644, 0.185], [-0.126, 0.185, 10.739]], "sites_fractional": [["O", 0.8932, 0.9429, 0.8308], ["Mg", 0.744, 0.1497, 0.1329], ["Mg", 0.3939, 0.389, 0.3762], ["O", 0.647, 0.6491, 0.4281], ["Mg", 0.2808, 0.4345, 0.8997], ["O", 0.4041, 0.8194, 0.7749], ["Mg", 0.9475, 0.0088, 0.1671], ["Mg", 0.3342, 0.0846, 0.5446], ["O", 0.6835, 0.6817, 0.1593], ["O", 0.3546, 0.6487, 0.2392], ["O", 0.2872, 0.6733, 0.6191], ["O", 0.5784, 0.8523, 0.2491], ["O", 0.3491, 0.2944, 0.8238], ["O", 0.2895, 0.9255, 0.5746], ["O", 0.3221, 0.4639, 0.0718], ["Mg", 0.4292, 0.2214, 0.0645], ["Mg", 0.7877, 0.9407, 0.966], ["O", 0.225, 0.608, 0.8838], ["O", 0.8626, 0.7227, 0.6081], ["Mg", 0.1347, 0.6397, 0.7158], ["Mg", 0.571, 0.8487, 0.7799], ["Hf", 0.0742, 0.4152, 0.4768], ["Mg", 0.0565, 0.166, 0.6212], ["Mg", 0.2376, 0.9951, 0.0588], ["Mg", 0.684, 0.701, 0.5991], ["O", 0.5712, 0.1316, 0.1808], ["Hf", 0.7833, 0.814, 0.2258], ["Hf", 0.3694, 0.3781, 0.6522], ["Mg", 0.2345, 0.3736, 0.1918], ["Mg", 0.1356, 0.1399, 0.3181], ["O", 0.223, 0.9793, 0.8758], ["O", 0.0538, 0.2414, 0.4372], ["O", 0.2236, 0.1401, 0.6686], ["O", 0.7339, 0.1118, 0.9252], ["O", 0.9229, 0.8502, 0.0903], ["Hf", 0.2723, 0.6485, 0.0658], ["O", 0.6477, 0.5211, 0.9745], ["O", 0.3863, 0.9738, 0.1664], ["O", 0.5578, 0.3385, 0.6947], ["Mg", 0.0417, 0.5379, 0.9581], ["O", 0.8707, 0.1302, 0.2829], ["Hf", 0.7675, 0.3895, 0.0137], ["O", 0.9539, 0.4401, 0.3291], ["O", 0.7488, 0.9792, 0.1363], ["Hf", 0.5542, 0.9759, 0.095], ["O", 0.569, 0.3122, 0.992], ["O", 0.714, 0.5136, 0.6285], ["O", 0.0568, 0.9876, 0.3045], ["Mg", 0.7682, 0.3425, 0.6408], ["Mg", 0.8567, 0.1065, 0.7716], ["Hf", 0.9278, 0.2874, 0.2493], ["Hf", 0.5413, 0.6685, 0.2838], ["O", 0.3977, 0.2776, 0.2392], ["O", 0.9988, 0.5471, 0.7824], ["O", 0.3995, 0.2619, 0.516], ["Mg", 0.6174, 0.9155, 0.4311], ["O", 0.7497, 0.3623, 0.8303], ["Mg", 0.592, 0.3086, 0.2676], ["Mg", 0.3887, 0.6605, 0.8135], ["O", 0.0769, 0.5899, 0.5174], ["O", 0.6156, 0.6714, 0.7831], ["Mg", 0.4152, 0.8111, 0.586], ["Mg", 0.3285, 0.8275, 0.2577], ["O", 0.0982, 0.6101, 0.1198], ["O", 0.1005, 0.2617, 0.1844], ["Mg", 0.4971, 0.4888, 0.0764], ["Hf", 0.6117, 0.4949, 0.7881], ["O", 0.0552, 0.0448, 0.0338], ["O", 0.2136, 0.8186, 0.0932], ["O", 0.923, 0.7089, 0.2869], ["O", 0.9275, 0.0471, 0.6085], ["O", 0.1865, 0.3988, 0.6408], ["Mg", 0.04, 0.3819, 0.7606], ["O", 0.5979, 0.8492, 0.5997], ["Hf", 0.9403, 0.8684, 0.6684], ["O", 0.4814, 0.0914, 0.9497], ["Mg", 0.9453, 0.5654, 0.2057], ["O", 0.276, 0.0653, 0.3752], ["O", 0.7168, 0.1788, 0.6781], ["Mg", 0.6103, 0.4875, 0.4696], ["O", 0.626, 0.8675, 0.9561], ["O", 0.4258, 0.4984, 0.5099], ["O", 0.5329, 0.0664, 0.4448], ["Mg", 0.9184, 0.0074, 0.4251], ["O", 0.9348, 0.3893, 0.6028], ["Mg", 0.1754, 0.9219, 0.4341], ["O", 0.4276, 0.5004, 0.7856], ["O", 0.0043, 0.2096, 0.8011], ["Hf", 0.5712, 0.1923, 0.5573], ["O", 0.0297, 0.8734, 0.5158], ["Mg", 0.068, 0.7745, 0.1927], ["O", 0.4789, 0.1174, 0.712], ["O", 0.2257, 0.4546, 0.3633], ["O", 0.5371, 0.4821, 0.2684], ["O", 0.42, 0.7536, 0.4152], ["O", 0.7461, 0.3218, 0.1912], ["Mg", 0.8939, 0.557, 0.6401], ["Hf", 0.5999, 0.2032, 0.8446], ["Mg", 0.4239, 0.1031, 0.2957], ["Hf", 0.2764, 0.6302, 0.4413], ["O", 0.6442, 0.3198, 0.4505], ["Hf", 0.3204, 0.1213, 0.8248], ["O", 0.0814, 0.8056, 0.7682], ["O", 0.2574, 0.1708, 0.0062], ["Mg", 0.0522, 0.9054, 0.9262], ["O", 0.1782, 0.7639, 0.3545], ["O", 0.1145, 0.3809, 0.9337], ["Mg", 0.6213, 0.6925, 0.9815], ["Mg", 0.2436, 0.8768, 0.7392], ["Hf", 0.0699, 0.2156, 0.9848], ["O", 0.9006, 0.2497, 0.0552], ["O", 0.8951, 0.4953, 0.0535], ["Mg", 0.9924, 0.7266, 0.4499], ["O", 0.7888, 0.8959, 0.3858], ["O", 0.4491, 0.6565, 0.0067]]}, "run_times": ["r²SCAN and HSE06 on the channel in our DFT code, 2 runs (3 to 12 atoms): 22 to 28 s each on 16 vCPUs (AMD EPYC, Intel Xeon).", "melt, quench and vibrations of the glass with PET-MAD, 6 runs (115 atoms): 2,476 to 5,601 s each on 4 vCPUs (AMD EPYC).", "r²SCAN relaxation of the glass in our DFT code, 6 runs (115 atoms): 113 to 581 s each on 16 vCPUs (AMD EPYC, Intel Xeon).", "levels of the glass in our DFT code, once with HSE06 and twice with dielectric-dependent PBE0, 6 runs (115 atoms): 352 to 670 s each on 16 vCPUs (AMD EPYC, Intel Xeon).", "melt and quench of the film with PET-MAD, 16 runs (141 atoms): 2,370 to 2,700 s each on 4 vCPUs (AMD EPYC).", "relaxation of the sheet on the film with PET-MAD and D3, 16 runs (177 atoms): 477 to 722 s each on 4 vCPUs (AMD EPYC, Intel Xeon).", "r²SCAN+rVV10 relaxation of the stack in our DFT code, 16 runs (177 atoms): 84 to 195 s each on 16 vCPUs (AMD EPYC, Intel Xeon)."]}